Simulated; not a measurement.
{"formula": "Zr6SnSb2", "space_group": "P-62m", "property": "optical response and colour of a metal", "method": {"name": "r²SCAN", "program": "dft", "known_error": "In our tests on 21 metals, its reflectance near 633 nm missed the measured one by 4 percentage points in the median, but by 19 to 28 in copper, TiN and AuAl₂, and in an earlier test by 38 in VN."}, "notes": ["The spectrum is that of independent particles, without local fields or spin–orbit coupling. The free electrons' damping isn't calculated, but taken as 0.1 eV. The transitions between bands are smeared by 0.1 eV, and their lifetimes, which would smooth peaks and dips, are left out.", "A reflectance is a flat surface's at normal incidence, and the colour is that of its mirror reflection in daylight. They and ε are means over polarisations. The film is free-standing and has that mean ε, and the sunlight is AM1.5G. The sphere is far smaller than the wavelength, and a value for a range is a mean over photon energy. The dip is the lowest clear local minimum from 390 to 750 nm, and its place is only rough.", "The lowest plasmon is taken as the first energy at which ε₁ rises through zero with an ε₂ under 2, or under 5 if that zero is sharp. The strongest peak of energy loss can lie far higher. Over 8 eV ε₁ often grazes zero, so the plasmon can be many eV wide, and another zero could have counted. Its energy hasn't been tested against measurement."], "values": {"unscreened_plasma_energy_of_free_electrons_eV": 1.65, "polarisation_of_plasmon_and_onset": "none, as they are those of the mean ε", "lowest_plasmon_eV": 16.7, "interband_onset_eV": null, "reflectance_percent": {"450 nm": 36, "550 nm": 49, "633 nm": 65, "650 nm": 66}, "permittivity_at_633_nm": {"ε1": -10, "ε2": 20}, "dip_in_reflectance": {"wavelength_nm": 470, "reflectance_percent": 34}, "interband_ε2": {"0.5 eV": 42, "0.75 eV": 42, "1 eV": 31, "1.25 eV": 37, "1.5 eV": 40, "2 eV": 18, "3 eV": 13, "5 eV": 7.7}, "plasmonic_quality_−ε1/ε2_at_633_nm": 0.52, "colour_CIELAB": {"L*": 77, "a*": 11, "b*": 17, "C*": 20}, "sunlight_absorbed_by_an_opaque_piece_percent": 44, "daylight_through_a_10_nm_film_percent": 37, "width_of_hyperbolic_range_eV": 0.0, "absorption_of_a_small_sphere_in_water_um2_per_um3": {"400 to 700 nm": 17, "700 to 1350 nm": 3.5}, "mean_interband_ε2_from_800_to_2500_nm": 38}, "structure": {"cell": {"a": 7.681, "c": 4.041}, "sites": [["Zr", "3f", 0.407, 0, 0], ["Zr", "3g", 0.7441, 0, 0.5], ["Sn", "1a", 0, 0, 0], ["Sb", "2d", "1/3", "2/3", 0.5]], "relaxed_in": "r²SCAN", "starting_structure": "a calculated one from the Open Quantum Materials Database"}, "ground_state": {"method": "r²SCAN", "program": "dft", "energy_above_hull_meV_per_atom": 23, "magnetic_order": "none"}, "notes_on_the_results": {"notes": ["The free electrons' plasma energy is 1.65 eV (1.6 across c and 1.7 along c). The mean ε₁ first rises through zero at 0.12 eV, but with an ε₂ of 134 that is too damped to count as a plasmon. The lowest zero that is sharp, or has little loss, is the plasmon at 16.70 eV.", "Up to 8 eV, the mean ε₂ of the transitions between bands has local peaks of 42 at 1.4 eV, 16 at 3.2 eV and 10 at 6.7 eV. It is already over 1 at 0.3 eV, the lowest energy that is looked at, so no onset is given. A clear window, in which it stays under 1 just above the plasmon, is looked for only where the plasmon lies under 5 eV.", "At 633 nm, depending on the polarisation, it reflects 66% across c and 64% along c, a contrast of 3 points by the unrounded values.", "Between 0.5 and 5 eV, a small sphere of it in water absorbs with its most prominent peak at 2.32 eV, where its cross-section for each volume is 26 μm² per μm³ and ε is −2.0 + 9.2i for the polarisation that absorbs most. By 5 eV that cross-section has risen further, to 51. The sphere's plasmon needs ε₁ near −3.5 and a small ε₂.", "From 6.05 eV to 6.47 eV, ε₁ is negative for one polarisation and positive for another, and that is the widest of several such stretches. But to count as hyperbolic it has to be larger in size than ε₂ in both, and no such range is 0.05 eV wide. Within that stretch it comes nearest at 6.11 eV, where ε is 0.76 + 9.2i across c and −0.93 + 10i along c."]}, "run_times": {"this_property": ["r²SCAN single point with independent-particle optics (9 atoms, 396 k-points, 148 bands, k·p interpolation between the k-points): 1.8 min on 4 vCPUs (AMD EPYC)."]}}